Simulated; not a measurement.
{"formula": "MgPd6Sb", "space_group": "P4/mmm", "property": "Bader charges", "method": {"name": "r²SCAN, with Bader's analysis of the density", "program": "our DFT code", "known_error": "In our tests on over 100 crystals, our DFT code's and VASP's mean charges of an element differed by 0.01 e in the median, and by about 0.3 e at most, in perchlorates, where our DFT code's match a calculation with all the electrons."}, "notes": ["A Bader charge is not an oxidation state: in a salt it's usually smaller, and in an alloy it also counts how the atoms share the space.", "Our own script averages the atoms' charges, and gives any maximum of the density on a bond between two like atoms of a non-metal or metalloid to those atoms.", "Electrons between the atoms, as in an electride, count as an atom's unless the density has a maximum there.", "The values leave out spin–orbit coupling."], "structure": {"cell": {"a": 5.577, "c": 4.031}, "sites": [["Mg", "1a", 0, 0, 0], ["Pd", "2f", 0, 0.5, 0], ["Pd", "4k", 0.2486, 0.2486, 0.5], ["Sb", "1c", 0.5, 0.5, 0]], "relaxed_in": "r²SCAN", "starting_structure": "a calculated one from the Alexandria database"}, "values": {"mean_charges_e": {"Mg": 1.61, "Pd": -0.39, "Sb": 0.72}, "mean_basin_volumes_Å3": {"Mg": 5.5, "Pd": 17.2, "Sb": 16.6}}, "ground_state": {"method": "r²SCAN", "program": "our DFT code", "energy_above_hull_meV_per_atom": 2, "magnetic_order": "none"}, "run_times": {"this_property": ["Our DFT code, r²SCAN single point with Bader charges (8 atoms, 686 k-points): 21 s on 4 vCPUs (AMD EPYC)."]}}